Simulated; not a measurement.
{"formula": "Ca2ZnWN4", "space_group": "Pmn2_1", "property": "band gap under pressure", "method": {"name": "r²SCAN, from cells of slightly less and more volume with the shape and atoms relaxed, at 0 K", "program": "dft", "known_error": "In our tests of r²SCAN on nine mostly stiff crystals without moments, the gap's dE/d ln V was on average 1.0 eV from the measured one and its dE/dP 7 meV per GPa, though a soft crystal's error per GPa can be many times that."}, "notes": ["The slopes leave out spin–orbit coupling, which can change them.", "The remaining notes are on the crystal's structure and ground state.", "The gap in r²SCAN is typically 20 to 30% too narrow, by our tests."], "caution": "Some of these results are doubtful; see the notes after them.", "structure": {"cell": {"a": 6.98, "b": 6.327, "c": 5.475}, "sites": [["Ca", "4b", 0.2477, 0.1827, 0], ["Zn", "2a", 0, 0.3376, 0.4849], ["W", "2a", 0, 0.6608, 0.9805], ["N", "2a", 0, 0.3963, 0.1231], ["N", "2a", 0, 0.6231, 0.6468], ["N", "4b", 0.2292, 0.8104, 0.0544]], "relaxed_in": "r²SCAN", "starting_structure": "a calculated one from the Alexandria database"}, "values": {"gap_slope_with_pressure_meV_per_GPa": 24.9, "gap_slope_with_log_volume_eV": -2.63, "least_direct_gap_slope_with_log_volume_eV": -2.89, "hydrostatic_bulk_modulus_GPa": 106}, "ground_state": {"method": "r²SCAN", "program": "dft", "energy_above_hull_meV_per_atom": 58, "band_gap_eV": 2.65, "band_gap_with_spin_orbit_eV": 2.64, "magnetic_order": "none"}, "notes_on_the_results": {"notes": ["With 2% less and more volume (steps of 0.02 in ln V), and the shape and atoms relaxed, the pressure changes by +2.21 and −2.01 GPa, which is a bulk modulus of 106 GPa. Each 1% of volume changes a by 0.35%, b by 0.21% and c by 0.44%.", "The r²SCAN gap changes by +51 meV when squeezed and by −54 meV when stretched, so dE/d ln V is −2.63 eV and dE/dP is 24.9 meV per GPa.", "The least direct gap changes by +56 meV when squeezed and by −60 meV when stretched, so its dE/d ln V is −2.89 eV and its dE/dP is 27.4 meV per GPa.", "In this method a strain lowers the structure's energy, so it is mechanically unstable, and these results are for it with its symmetry kept.", "The remaining notes are on the crystal's structure and ground state.", "The crystal lies 58 meV per atom above another structure of this formula, one from our own calculations in space group P2_1/m."]}, "run_times": {"this_property": ["r²SCAN relaxation in a fixed cell, 8 runs (16 atoms, 160 k-points): from 13 s (2 steps) to 28 s (6 steps) on 16 vCPUs (AMD EPYC), summing to 2.6 min.", "r²SCAN single point with band energies, 3 runs (16 atoms, bands at 49 k-points): from 24 s (48 k-points) to 28 s (36 k-points) on 4 vCPUs (AMD EPYC), summing to 80 s.", "Together these used 48 vCPU-minutes."]}}